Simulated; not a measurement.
{"formula": "Cs2AgSbCl6", "space_group": "Fm-3m", "property": "relaxed structure and ground state", "method": {"name": "LDA", "program": "dft", "in_general": "The crystal is relaxed with density functional theory in a plane-wave PAW code, using LDA, the local density approximation, with spin. DFT starts from a learned potential's guess (PET-MAD or PET-OMat) where that lies near the starting structure, and from the starting structure too where the guess goes far. A few collinear magnetic orders are tried wherever a moment survives, and the relaxation keeps the starting symmetry unless such an order lowers it. All this is at 0 K, for perfectly ordered crystals, without zero-point energy, spin–orbit coupling, a Hubbard U or long-range dispersion forces.", "caveats": ["Its PAW files were made for PBE, and in tests two programs' LDA formation energies typically differed by 0.01 eV per atom, and by 0.02 in oxides."]}, "values": {"volume_Å3_per_atom": 27.99, "density_g_per_cm3": 4.2, "formation_energy_eV_per_atom": -1.484, "band_gap_eV": 0.96, "least_direct_gap_eV": 2.19, "magnetic_order": "none"}, "structure": {"cell": {"a": 10.383}, "sites": [["Cs", "8c", 0.25, 0.25, 0.25], ["Ag", "4a", 0, 0, 0], ["Sb", "4b", 0.5, 0.5, 0.5], ["Cl", "24e", 0.2483, 0, 0]], "relaxed_in": "LDA", "starting_structure": "a measured one from the Crystallography Open Database", "before_relaxation": {"space_group": "Fm-3m", "cell": {"a": 10.664}, "sites": [["Cs", "8c", 0.25, 0.25, 0.25], ["Ag", "4a", 0, 0, 0], ["Sb", "4b", 0.5, 0.5, 0.5], ["Cl", "24e", 0.2537, 0, 0]]}}, "measured": ["Measured at 213 K: a = 10.664 Å (Tran et al., Materials Horizons, 2017; COD 1546185). The relaxed volume is 7.7% smaller. In the measured cell, the relaxed fractional coordinates put every atom within 0.06 Å of its measured place."], "notes_on_the_results": {"notes": ["Relaxed Cs₂AgSbCl₆: space group Fm-3m, 10 atoms in the primitive cell, 27.99 Å³ per atom, 4.20 g/cm³", "Neighbours: Cs has 12 Cl at 3.67 Å [CsCl₁₂ cuboctahedron]. Ag has 6 Cl at 2.58 Å [AgCl₆ octahedron]. Sb has 6 Cl at 2.61 Å [SbCl₆ octahedron]. Cl has 1 Ag at 2.58 Å, 1 Sb at 2.61 Å (Ag–Cl–Sb 180°) and 4 Cs at 3.67 Å.", "Formation energy: −1.484 eV per atom, from bcc Cs (space group Im-3m), fcc Ag (space group Fm-3m), rhombohedral Sb (space group R-3m) and Cl₂ molecules.", "Magnetism: no moments survive from a start with parallel spins.", "Band gap (LDA): 0.96 eV, indirect, from X to L. The least direct gap is 2.19 eV, at a point near k = (0.78, 0.44, 0.22). Here k is in the reciprocal axes of the conventional cell."]}, "run_times": {"this_calculation": ["LDA single point, 2 runs (10 atoms): 5 s (5×5×5 k-mesh) and 6 s (3×3×3 k-mesh, spin-polarised) on 4 vCPUs.", "LDA relaxation (10 atoms, 3×3×3 k-mesh, 5 steps): 13 s on 4 vCPUs (Intel Xeon).", "LDA single point with band energies, 2 runs (10 atoms, 3×3×3 k-mesh): 5 s (bands at 14 k-points) and 7 s (bands at 22 k-points) on 4 vCPUs.", "Together these used 2.4 vCPU-minutes."]}}